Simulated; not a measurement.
{"formula": "Na2CrSb2S6", "space_group": "C2/m", "property": "plasma frequency and Fermi velocity", "method": {"name": "r²SCAN", "program": "The DFT code and BoltzTraP2 26.3.1", "known_error": "In our tests on 28 metals, its plasma frequencies missed the measured ones by 13% in the median and were mostly too high, most of all in the magnets Fe and FeSn, at 1.7 and 2.6 times the measured."}, "notes": ["BoltzTraP2 interpolated the bands from 639 irreducible k-points. The sums over the Fermi surface are at 300 K, without spin–orbit coupling. The plasma frequency is Drude's, unscreened. All electrons are taken to have one mean free path λ, which isn't calculated. Correlations that make electrons heavier are left out.", "These are the figures of the magnetic order that is given, and can change much with that order.", "The remaining notes are on the crystal's structure and ground state.", "Without a U, r²SCAN can turn an insulating sulfide or selenide with moments into a metal, as r²SCAN did GaV₄S₈ in our tests, though most such metals had no gap in HSE06 either.", "r²SCAN can give a metal moments that are too large, or that the real one lacks, and can choose the wrong order."], "caution": "The crystal's structure or ground state is in some doubt; see the notes after the results.", "structure": {"cell": {"a": 6.62, "b": 11.078, "c": 7.107, "beta": 108.76}, "sites": [["Na", "4g", 0, 0.1754, 0], ["Cr", "2c", 0, 0, 0.5], ["Sb", "4h", 0, 0.3325, 0.5], ["S", "4i", 0.2191, 0, 0.286], ["S", "8j", 0.2255, 0.1546, 0.7126]], "relaxed_in": "r²SCAN", "starting_structure": "a calculated one from the Alexandria database"}, "values": {"plasma_frequency_eV": 1.53, "rms_fermi_velocity_1e5_m_per_s": 2.57, "resistivity_times_mean_free_path_1e-16_ohm_m2": 61.6, "lowest_plasma_frequency_eV": 0.6, "highest_plasma_frequency_eV": 1.98, "resistivity_times_mean_free_path_along_best_axis_1e-16_ohm_m2": 39.5, "resistivity_times_mean_free_path_along_worst_axis_1e-16_ohm_m2": 275, "spin_polarisation_of_current_percent": -10}, "ground_state": {"method": "r²SCAN", "program": "dft", "energy_above_hull_meV_per_atom": 58, "magnetic_order": "ferromagnetic", "kind_of_order_is_decided_in_this_method": false}, "notes_on_the_results": {"notes": ["The plasma frequency is 1.98 eV along b, 1.65 at 4° from a and 0.60 at 4° from the normal to the ab plane, with a root mean square of 1.53.", "The resistivity times λ is 39.5 × 10⁻¹⁶ Ω m² along b, 50.6 at 4° from a and 275 at 4° from the normal to the ab plane, with a harmonic mean of 61.6.", "The mean plasma frequency is 1.02 eV for the majority spin and 1.13 eV for the minority spin, which add in squares. In these sums the two spins have 0.23 and 0.08 states per eV and atom, with root-mean-square velocities of 1.99 and 3.82 × 10⁵ m/s. With one relaxation time, the current's spin polarisation is 10%, in favour of the minority spin.", "The remaining notes are on the crystal's structure and ground state.", "The magnetic order is undecided, since the lowest states are too close to rank with confidence.", "The ground state's Fermi level lies about 0.5 eV below a gap of about 0.6 eV, with 1 hole between them for every 11 atoms."]}, "run_times": {"this_property": ["r²SCAN single point with band energies, 5 runs (11 atoms, 384 k-points, spin-polarised): from 16 s (bands at 320 k-points) to 64 s (bands at 639 k-points) on 16 vCPUs, summing to 2.8 min.", "BoltzTraP2, band interpolation and Boltzmann transport, 3 runs (11 atoms, 4 bands): from 2 s (88 irreducible k-points) to 3 s (639 irreducible k-points) on 4 vCPUs (AMD EPYC), summing to 7 s.", "Together these used 44 vCPU-minutes."]}}